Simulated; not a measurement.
{"property": "capture of carriers at a defect's level", "host": "α-quartz SiO₂", "formula": "SiO2", "space_group": "P3_221", "defect": "F on a site of O next to an interstitial H", "symbol": "F_O–H_i", "level": "(+2/+1)", "series": ["Capture at the levels of F_O–H_i in α-quartz SiO₂", "Capture at the (+2/+1) level of F_O in α-quartz SiO₂, alone and with a neighbouring defect", "Capture at the (+2/+1) level of H_i in α-quartz SiO₂, alone and with a neighbouring defect"], "method": "Every value is calculated by DFT, and not measured, in our plane-wave PAW DFT code. Each is under its method's name: the screened hybrid HSE06; DD-r²SCAN, which is r²SCAN with a share of 1/ε∞ = 0.417 of unscreened exact exchange; the middle-range hybrid HISS; or plain r²SCAN, whose gap is too narrow. The cell has 144 sites, on r²SCAN's lattice, with one mean-value k-point and smooth cutoffs centred on 510 eV (HSE06 and HISS) and 570 eV (DD-r²SCAN and r²SCAN). Each charge's start came from a search of many sites, shapes and spins in r²SCAN and HSE06, on an earlier build. HSE06 relaxed those starts. To find two states that a downhill path joins, one charge's structure is then given the other charge and relaxed. Each method relaxed both states at those spins, and followed each along the line through the minima, with closed shells kept unpolarised. Lower electronic states were searched for at both minima's structures, and not at the other points. The points take a looser SCF tolerance than the default, which moved a test's energy by under 0.2 meV. Where the carrier leaves its orbital on the defect, the difference of the two curves is extended as a straight line. Levels have Kumagai and Oba's correction (Phys. Rev. B 89, 195205), and count from that method's own band edges. The ions beyond the cell are added, as a second vibration that a point charge displaces, to the relaxation energies, Huang–Rhys factors, light, barriers and cross-sections. Cross-sections follow Alkauskas, Yan and Van de Walle (Phys. Rev. B 90, 075202), on each method's anharmonic curves. All take HSE06's electron–phonon coupling with the bands within 26 meV of the edge, uncorrected for the cell's charge, and a point charge's Sommerfeld factor at HSE06's harmonic mean mass. That analysis is by our own code. There is no spin–orbit coupling, dispersion term, vibrational entropy or narrowing of the gap by vibrations.", "lab_check": {"result": "This kind missed most of the marks that were set before it was compared with measurements. Only its levels passed. The figures are HSE06's, mostly for Si, Ge and GaN, and no gate oxide or silicon nitride was checked.", "levels": "Passed in HSE06 and DD-r²SCAN, and missed in the other two. 55 of 57 were found, and missed by 0.13 eV on average (10% of the gap), and by up to 0.67. DD-r²SCAN's missed by 0.13, HISS's by 0.18 and r²SCAN's by 0.28. Differences within a host missed by 0.14 eV, which is 90% of their mean size, though those over 0.2 eV had the right sign in 93% of pairs. The only three in oxides (Ga₂O₃ and ZnO) were all about 0.4 eV too shallow (34 to 71% of their depth). HSE06's gaps of GaN and AlN are 8% too narrow, and the other hybrids' 5 to 16% too wide. Oxides' gaps may be further off.", "relaxation_energies": "Missed. 20 were too large by 0.17 eV on average (53% of the measured mean), as an offset and not a factor, and the other hybrids' were larger still. In GaN about 0.07 eV of that comes from how the measured ones are defined. Changes within a host were good to 28%, and those over 0.1 eV had the right sign in 96% of pairs. Ten phonon energies were 37% too low, largely as they leave out the ions beyond the cell.", "light": "Missed. All 16 energies were too low, by 0.45 eV on average (17%; DD-r²SCAN's missed by 12% and HISS's by 11%) and by up to 1.3 in ZnO, though changes over 0.2 eV within a host all had the right sign. Ten widths in GaN were within 11% on average, but their order was unreliable.", "cross_sections": "Missed badly. 30 of 44 got a value. The 16 that release under three times their relaxation energy were off by a median factor of 10, and by up to 10⁵. The other 14 were off by a median factor of about 6,000, and by up to 10¹⁰ or more, nearly all too low, as were all 7 at attractive centres.", "barriers": "Missed. The cross-sections' own had a value for only 11, which missed by 0.02 eV on average, or as much as their size. Of the 16 classical barriers on the curves, 8 were under 0.1 eV, and the rest were 0.12 to 2.3 eV. So a high barrier or a small cross-section here doesn't show that the real capture is slow."}, "known_error": "A random sample, of 69 levels of 25 defects, was repeated in HSE06 in a cell about twice as large, at one k-point. In gaps over 2 eV the levels moved by 0.3% of the gap on average, the relaxation energies by 1.5% of their mean and the barriers by 5% of theirs. In narrower gaps those were 1.3%, 7% and 27%, the last mostly in a few cases. Cross-sections typically moved under twofold, but at worst by over 10⁵ (in Ge). By the later, fuller set of those repeats, about one in nine distances between the minima, and one in seven Huang–Rhys factors, moved by 10% or more. Searching 26 crossings in all coordinates changed their barriers by about 20% of their mean, and lowered 5 by over 0.1 eV. In a small cell, VASP's HSE06 repeated 172 sums of the two relaxation energies to 0.3% of their mean in the wider gaps, and to 0.5% in the narrower. In one more it ended in another electronic state, and was 55% higher. A barrier that rests on an extended curve is rough. Searching 61 defects again, with three times the random moves, found a lower state at 7 of their 183 stable charges (4%).", "definitions": "Q is the mass-weighted distance along the straight line from the higher charge's minimum (x = 0) to the lower's (x = 1). A charge's relaxation energy is its energy at the other's structure above its own minimum. Its phonon energy is from the cell's curvature along Q about that minimum, and its Huang–Rhys factor counts the phonons in its relaxation. A barrier on the curves is the least classical energy at which the two states meet, with the carrier at its band's edge. Tunnelling or a crossing off the line can make a real activation energy far lower, and a repulsive centre's field adds to it. Marcus's is (released − λ)²/4λ, for the mean relaxation energy λ, where the two are within twofold. A capture is inverted if it releases more than the final charge's relaxation energy. Light's energies are vertical ones, between the level and that band's edge. They're given where they lie in the gap and both charges keep the carrier on the defect, and don't show that it glows. A width is at half height, for a Gaussian. It takes one vibration along the line for all those in the cell, and so is narrower than they would give wherever soft and stiff ones both take part. A cross-section is for direct capture by many phonons alone, into one final structure, and is the coefficient over √(3kT/m), with the density-of-states mass. It leaves out capture through excited or hydrogen-like states, other vibrations, Auger capture and light, so a real one can be far larger. The carrier is taken to be in its band, though many oxides trap holes by themselves. A host's atom between the sites, with an empty site beside it, has sometimes just swung aside by about 1 Å, with its bonds whole. A small v is a vacancy.", "notes_with_values_in_HSE06_unless_they_name_another_method": ["Some of these results are doubtful; see the notes after them."], "band_gap_eV": {"HSE06": 7.82, "DD-r²SCAN": 10.58, "HISS": 8.97, "r²SCAN": 6.61}, "level_above_valence_band_eV": {"HSE06": 4.84, "DD-r²SCAN": 6.47, "HISS": 5.6, "r²SCAN": 3.87}, "distance_between_the_minima_u½Å": {"HSE06": 9.11, "DD-r²SCAN": 9.95, "HISS": 9.7, "r²SCAN": 9.01}, "longest_move_of_an_atom_Å": {"HSE06": 0.73, "DD-r²SCAN": 0.76, "HISS": 0.75, "r²SCAN": 0.71}, "part_of_each_relaxation_energy_from_ions_beyond_the_cell_eV": 0.33, "states": [{"charge": 2, "net_spin_μB": 0, "structure_in_HSE06": "One Si lies between the sites, with 4 O at 1.58 to 1.82 Å. One H lies between the sites, with 1 O at 0.98 Å. One F lies 0.49 Å from a 2-fold site of O, with 1 Si at 1.61 Å and 1 H at 1.86 Å. A 4-fold site of Si is empty, 1.40 Å from the Si, 3.08 Å from the H and 1.95 Å from the F.", "relaxation_energy_eV": {"HSE06": 2.93, "DD-r²SCAN": 3.15, "HISS": 3.13, "r²SCAN": 2.79}, "phonon_energy_meV": {"HSE06": 33, "DD-r²SCAN": 34, "HISS": 33, "r²SCAN": 32}, "Huang_Rhys_factor": {"HSE06": 81.0, "DD-r²SCAN": 85.0, "HISS": 86.0, "r²SCAN": 78.0}}, {"charge": 1, "net_spin_μB": 1, "structure_in_HSE06": "One H lies between the sites, with 1 O at 0.99 Å. One F lies 0.49 Å from a 2-fold site of O, with 1 Si at 1.60 Å and 1 H at 1.83 Å. Those two atoms are 1.83 Å apart.", "relaxation_is_a_rough_one_from_an_extended_curve_in": "HSE06, DD-r²SCAN, HISS and r²SCAN", "relaxation_energy_eV": {"HSE06": 3.24, "DD-r²SCAN": 4.13, "HISS": 3.94, "r²SCAN": 3.15}, "phonon_energy_meV": {"HSE06": 18, "DD-r²SCAN": 17, "HISS": 18, "r²SCAN": 18}, "Huang_Rhys_factor": {"HSE06": 170.0, "DD-r²SCAN": 220.0, "HISS": 210.0, "r²SCAN": 160.0}}], "electron_capture": {"reaction": "F_O–H_i(+2) + e⁻ → F_O–H_i(+1)", "centre": "attractive", "energy_released_eV": {"DD-r²SCAN": 4.11, "HISS": 3.37, "r²SCAN": 2.74}, "barrier_rests_on_an_extended_curve_in": "HSE06, DD-r²SCAN, HISS and r²SCAN", "barrier_on_the_curves_eV": {"HSE06": 0.01, "DD-r²SCAN": 0.0, "HISS": 0.04, "r²SCAN": 0.03}, "Marcus's_barrier_eV": {"HSE06": 0.0, "DD-r²SCAN": 0.02, "HISS": 0.0, "r²SCAN": 0.0}, "absorbed_light_that_frees_the_carrier_eV": {"HSE06": 5.91, "DD-r²SCAN": 7.26, "HISS": 6.5, "r²SCAN": 5.53}, "doubts_on_the_cross_section": "A value over 8.7e-14 cm² passes what s-wave scattering allows at 300 K, so it only shows that the capture is very fast.", "direct_multiphonon_cross_section_at_300_K_cm²": {"HSE06": 1.7e-12, "DD-r²SCAN": 2.5e-12, "HISS": 6.7e-13, "r²SCAN": 1e-12}, "its_range_among_the_hybrids_in_decades": 0.6, "in_HSE06": {"coupling_eV_per_u½Å": 0.021, "coupling_taken_at": "F_O–H_i(+1)", "Sommerfeld_factor_at_300_K": 51.0, "coefficient_at_300_K_cm³_per_s": 2.9e-05, "cross_section_cm²": {"150 K": 3.7e-12, "450 K": 1.1e-12}, "its_activation_energy_near_300_K_eV": -0.03}}, "hole_capture": {"reaction": "F_O–H_i(+1) + h⁺ → F_O–H_i(+2)", "centre": "repulsive", "energy_released_eV": {"HSE06": 4.84, "DD-r²SCAN": 6.47, "HISS": 5.6, "r²SCAN": 3.87}, "barrier_on_the_curves_eV": {"DD-r²SCAN": "not found, as the level stops moving", "HISS": "not found, as the level stops moving"}, "Marcus's_barrier_eV": {"HSE06": 0.25, "DD-r²SCAN": 0.55, "HISS": 0.3, "r²SCAN": 0.07}, "emitted_light_eV": {"HSE06": 1.91, "DD-r²SCAN": 3.32, "HISS": 2.48, "r²SCAN": 1.08}, "its_width_at_0_K_eV": {"HSE06": 0.55, "DD-r²SCAN": 0.54, "HISS": 0.55, "r²SCAN": 0.55}, "doubts_on_the_cross_section": "A point charge overstates the repulsion of so heavy or weakly screened a carrier.", "direct_multiphonon_cross_section_at_300_K_cm²": {"HSE06": "under 1e-24", "r²SCAN": "under 1e-24"}, "in_HSE06": {"coupling_eV_per_u½Å": 0.0074, "coupling_taken_at": "F_O–H_i(+1)", "Sommerfeld_factor_at_300_K": 4.2e-10}}, "agreement_between_methods": {"the_level_lies": {"in the gap's upper half": "HSE06, DD-r²SCAN, HISS and r²SCAN"}, "the_lower_barrier_on_the_curves_is": {"the electron's": "HSE06 and r²SCAN"}, "the_electron's_capture_is": {"not inverted": "HSE06, DD-r²SCAN, HISS and r²SCAN"}, "the_hole's_capture_is": {"inverted": "HSE06, DD-r²SCAN, HISS and r²SCAN"}, "range_of_λ_among_the_hybrids_as_percent_of_its_mean": 16}, "atoms_in_HSE06": {"orbital_that_takes_the_carrier": "By Löwdin's projections at x = 0.43 and one k-point, which can make like atoms differ, it has 55% on Si1 (mostly s), 10% on O5 (mostly p), 6% on O2 (mostly p) and 6% on O3 (mostly p), and 2% on the half of the atoms that is furthest from the defect.", "bonds_and_near_distances_that_change_most_Å_from_+2_to_+1": ["Si1–O5 1.816 → 2.919", "Si4–O5 1.772 → 1.608", "O5–Si3 1.767 → 1.606", "Si1–O4 1.598 → 1.648", "Si1–O3 1.578 → 1.628", "O2–Si1 1.578 → 1.617"], "columns": "atom | place at x = 0, in Å from the defect's middle | move to x = 1, in Å | moments at x = 0 and 1, in μB | Bader charges likewise", "nearest_atoms": ["H1 | -1.32 -1.61 -0.56 | 0.04 -0.01 -0.01 | 0.00 0.00 | 0.69 0.69", "F1 | 0.33 -0.82 -0.94 | 0.01 -0.01 0.06 | 0.00 0.00 | -0.87 -0.87", "Si1 | 0.44 1.74 1.21 | 0.16 -0.27 -0.38 | 0.00 0.58 | 3.33 2.56", "O1 | -2.15 -2.12 -0.48 | 0.05 -0.02 -0.04 | 0.00 0.00 | -1.53 -1.54", "O2 | 0.04 2.36 -0.19 | 0.13 -0.51 -0.50 | 0.00 0.08 | -1.67 -1.68", "O3 | 1.95 1.32 1.27 | 0.14 -0.49 -0.43 | 0.00 0.07 | -1.66 -1.67", "O4 | -0.49 0.52 1.68 | 0.07 -0.18 -0.21 | 0.00 0.07 | -1.66 -1.67", "Si2 | 1.53 -1.70 -1.54 | -0.03 -0.01 0.00 | 0.00 0.00 | 3.36 3.36", "O5 | 0.05 3.04 2.42 | 0.05 0.39 0.52 | 0.00 0.06 | -1.70 -1.69", "Si3 | 0.54 4.68 1.98 | 0.04 0.06 0.17 | 0.00 0.03 | 3.33 3.35", "Si4 | -0.89 2.65 3.87 | -0.01 0.10 0.13 | 0.00 0.01 | 3.33 3.35"]}, "curves_in_HSE06": {"columns": "x | Q in u½Å | the cell's energy in eV above its own minimum, of F_O–H_i(+2) | of F_O–H_i(+1). Brackets mark a point that the curve leaves out, as one charge's electrons are changing their state there or before it, and a dash one that wasn't obtained.", "points": ["-0.37 | -3.33 | 2.672 | (4.683)", "-0.29 | -2.67 | 1.458 | (3.484)", "-0.21 | -1.92 | 0.636 | (2.672)", "-0.15 | -1.34 | 0.269 | (2.307)", "0.00 | 0.00 | 0.000 | (2.006)", "0.14 | 1.30 | 0.151 | (1.954)", "0.29 | 2.60 | 0.480 | 1.608", "0.43 | 3.90 | 0.881 | 1.061", "0.57 | 5.20 | 1.303 | 0.590", "0.71 | 6.50 | 1.728 | 0.258", "0.86 | 7.81 | 2.155 | 0.064", "1.00 | 9.11 | 2.594 | 0.000", "1.21 | 11.03 | 3.299 | 0.141", "1.43 | 13.05 | 4.191 | 0.614", "1.65 | 14.98 | 5.278 | 1.422", "1.86 | 16.90 | 6.674 | 2.626"]}, "host_crystal": {"primitive_cell_Å": ["4.9192 0.0000 0.0000", "-2.4596 4.2602 0.0000", "0.0000 0.0000 5.4160"], "supercell_matrix": [[-2, 1, 0], [-2, -3, 0], [2, 1, 2]], "nearest_image_Å": 13, "means_over_directions_in_r²SCAN": {"optical_permittivity": 2.4, "static_permittivity": 4.5, "mean_longitudinal_optical_phonon_meV": 124}, "masses_of_one_band_and_valley_in_HSE06": {"electron": {"density_of_states": 0.49, "harmonic_mean": 0.49}, "hole": {"density_of_states": 4.2, "harmonic_mean": 3.0}}}, "notes_on_the_results": {"notes_with_values_in_HSE06_unless_they_name_another_method": ["This F_O–H_i(+1) lies 0.05 eV above the lowest that was found at that charge. The level between the two charges' lowest states is at 4.79 eV from the valence band's edge.", "In the search for starts this pair at +2 lay above its separated parts at every Fermi level, so there it isn't bound, and would last only while they can't move.", "In HSE06, DD-r²SCAN, HISS and r²SCAN an atom moves by over 0.6 Å, so one straight vibration describes the change only roughly.", "In DD-r²SCAN and HISS the level stops moving along the line before it reaches the valence band. An excited state, which an extended curve may follow, or other motions could still take it there, so this doesn't show that holes are captured slowly.", "A level that involves a strongly relaxed state can depend on the cell. "]}, "run_times": ["HSE06 relaxation and search for lower electronic states in our DFT code, 3 runs (145 atoms): 17 to 38 s each on one H100.", "HSE06 in our DFT code: both charges' relaxations, the points of both curves, and the searches for lower electronic states (145 atoms): 133 s on one H100.", "HSE06 relaxation of the perfect supercell, and band edges in the primitive cell, in our DFT code (144 atoms): 15 s on one H200.", "HSE06 electron–phonon couplings with the band edges in our DFT code (145 atoms): 115 s on one H100.", "DD-r²SCAN in our DFT code: both charges' relaxations, the points of both curves, and the searches for lower electronic states (145 atoms): 217 s on one H100.", "DD-r²SCAN relaxation of the perfect supercell, and band edges in the primitive cell, in our DFT code (144 atoms): 16 s on one H200.", "HISS in our DFT code: both charges' relaxations, the points of both curves, and the searches for lower electronic states (145 atoms): 195 s on one H100.", "HISS relaxation of the perfect supercell, and band edges in the primitive cell, in our DFT code (144 atoms): 24 s on one H200.", "r²SCAN in our DFT code: both charges' relaxations, the points of both curves, and the searches for lower electronic states (145 atoms): 641 s on 32 vCPUs (AMD EPYC 9755).", "r²SCAN relaxation of the perfect supercell, and band edges in the primitive cell, in our DFT code (144 atoms): 10 s on 32 vCPUs (AMD EPYC)."]}